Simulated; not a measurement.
{"material": "amorphous Hf₆₁Al₂₆Zr₁₃ oxynitride with 42% N", "family": "amorphous high-κ oxides", "design": {"base": "Hf", "second": "Zr", "second_percent": 13, "third": "Al", "third_percent": 26, "fourth": null, "fourth_percent": 0, "nitrogen": 42}, "nominal_atomic_percent": {"Al": 10.21, "Hf": 23.96, "N": 25.5, "O": 35.21, "Zr": 5.11}, "method": "One cell of this glass, which learned potentials quenched from the melt and DFT then relaxed. One cell's values scatter about the glass's. Springs kept the hot anions from pairing. So fast a quench leaves more disorder than a real glass has, and the composition may really crystallise or unmix. VASP then calculated the cells in r²SCAN+rVV10 at one k-point, without spin. A cell counts as relaxed if no force is over 0.15 eV/Å. A learned potential proposes how the ions follow a strain or a field, and directions in which it slides are pinned. That can leave one cell's modulus a fifth too high. The moduli are Voigt's averages, an upper bound. Neighbours are counted within 1.32 times the cation's usual distance to its three nearest anions, and their means are over the cations. The mean bond length averages each kind of bond's median. The formation energy is from the elements' crystals and molecules, whose runs had their own cutoff and k-meshes, with no correction. The electrons' responses are plain r²SCAN's. The spectrum is of independent electrons on a finer mesh, with the empty bands raised by HSE06's shift. Tauc's line is fitted where α is 30,000 to 200,000 per cm, and no gap is given where it ends well below the cells' lowest transitions. The index is at 633 nm, from ε∞ in a finite field, with that spectrum's dispersion.", "check_against_measurements": {"summary": "Against measurements on dense films and bulk glasses of oxides and oxynitrides, this method's mean error, and its root-mean-square error in a change, were: density 1% low and 5% (45 cases); Young's modulus 18% low and 21% (29 cases); index 1% high and 3% (34 cases); dielectric constant κ 3% low and 37% (76 cases); Tauc gap 13% low and 23% (31 cases, and 1 with no value). Over amorphous materials of all sorts, they were 1% high and 2% for 50 bond lengths, and 1% high and 13% for 53 coordination numbers. No formation energy or thermal conductivity was compared.", "properties": {"density": {"bar": "met", "least_change_taken_as_resolved": "12%"}, "Young's modulus": {"bar": "missed, with an error in a change of 21% (23% among films), against a bar of 11% and 64% for predicting no change", "least_change_taken_as_resolved": "26%"}, "refractive index": {"bar": "missed, with an error in a change of 4.1% among films, against a bar of 3.5% and 19% for predicting no change", "least_change_taken_as_resolved": "7%"}, "dielectric constant κ": {"bar": "missed, with an error in a change of 37% (45% among films), against a bar of 15% and 90% for predicting no change", "least_change_taken_as_resolved": "57%"}, "Tauc gap": {"bar": "missed, with an error in a change of 23%, against a bar of 9% and 39% for predicting no change", "least_change_taken_as_resolved": "26%"}, "mean bond length": {"bar": "missed, with an error in a change of 2.7% among films, against a bar of 2% and 22% for predicting no change", "least_change_taken_as_resolved": "4%"}, "mean coordination number": {"bar": "missed, with an error in a change of 13% (15% among films), against a bar of 10% and 69% for predicting no change", "least_change_taken_as_resolved": "17%"}}}, "atoms_in_the_cell": {"Al": 10, "Hf": 25, "N": 26, "O": 36, "Zr": 5}, "density_g_per_cm3": 8.069, "youngs_modulus_gpa": 164.836, "mean_coordination": 5.5, "mean_bond_length_angstrom": 2.076, "formation_energy_ev_per_atom": -2.735, "bulk_modulus_gpa": 139.586, "shear_modulus_gpa": 63.244, "failures": [], "structure_from_the_learned_potential": {"cubic_cell_side_angstrom": 10.812, "positions_angstrom": {"Al": [[10.137, 2.953, 8.031], [10.63, 5.057, 10.305], [10.618, 0.162, 8.96], [7.446, 1.387, 7.93], [6.053, 8.353, 9.587], [2.343, 1.103, 9.08], [8.042, 3.905, 9.822], [4.848, 6.173, 8.193], [5.76, 5.399, 0.226], [2.828, 5.567, 3.544]], "Hf": [[8.645, 4.962, 2.207], [4.626, 0.159, 0.843], [8.49, 9.446, 7.946], [2.754, 4.377, 0.948], [0.42, 6.875, 2.36], [2.663, 8.462, 8.483], [9.567, 1.139, 5.824], [7.582, 1.78, 2.506], [1.697, 0.522, 6.084], [5.676, 5.082, 3.52], [9.517, 9.863, 2.501], [7.104, 4.143, 6.816], [6.971, 10.286, 4.857], [10.545, 2.077, 0.728], [4.006, 10.723, 3.954], [8.761, 7.121, 4.626], [7.628, 10.619, 0.033], [4.788, 10.65, 7.869], [1.511, 10.127, 1.017], [1.796, 2.165, 3.299], [6.728, 8.161, 2.299], [3.765, 7.794, 1.045], [8.873, 6.503, 7.723], [0.465, 5.072, 5.232], [9.655, 7.93, 10.456]], "N": [[7.721, 5.064, 8.471], [0.233, 1.37, 7.59], [4.061, 0.856, 9.85], [7.902, 0.101, 6.571], [2.637, 10.547, 7.796], [3.201, 1.603, 5.043], [1.409, 2.96, 1.448], [0.976, 0.689, 10.305], [5.531, 9.06, 0.505], [8.265, 8.873, 1.047], [0.145, 8.721, 1.245], [4.616, 8.618, 8.354], [8.584, 2.674, 6.976], [8.011, 8.962, 3.734], [2.385, 6.315, 1.785], [7.355, 6.369, 3.221], [9.984, 5.561, 3.696], [6.344, 1.097, 0.986], [4.496, 4.122, 10.747], [7.886, 7.933, 9.199], [10.364, 9.158, 8.843], [9.843, 3.397, 9.891], [9.017, 0.663, 1.236], [9.988, 6.031, 0.924], [5.569, 1.808, 7.332], [2.465, 9.723, 4.829]], "O": [[2.531, 8.631, 10.501], [8.189, 5.514, 5.898], [1.683, 4.147, 3.896], [5.623, 4.03, 5.255], [8.813, 0.536, 9.148], [6.96, 3.677, 2.861], [10.74, 10.152, 5.837], [3.945, 4.317, 2.764], [10.454, 8.265, 3.758], [2.902, 2.705, 8.314], [8.285, 8.102, 6.442], [0.625, 0.466, 2.424], [1.558, 6.609, 4.323], [3.09, 6.33, 8.586], [10.326, 6.36, 9.136], [5.34, 6.472, 1.613], [5.005, 4.379, 7.915], [5.125, 9.987, 5.91], [2.499, 7.754, 6.561], [9.283, 3.061, 2.072], [5.461, 6.74, 6.642], [3.406, 1.059, 2.33], [4.225, 6.467, 4.219], [7.396, 4.772, 0.421], [8.658, 0.736, 3.983], [5.316, 8.964, 3.701], [6.598, 10.306, 8.939], [5.487, 6.619, 9.803], [0.443, 1.869, 4.828], [7.037, 2.495, 9.409], [10.513, 6.8, 6.162], [0.242, 4.32, 7.273], [3.252, 9.448, 2.029], [1.533, 4.738, 10.117], [6.02, 0.843, 3.768], [2.711, 4.545, 6.22]], "Zr": [[4.986, 2.72, 9.38], [2.138, 4.622, 8.121], [4.343, 7.967, 5.622], [0.939, 8.432, 5.368], [4.175, 3.003, 6.232]]}}, "structure_relaxed_by_dft": {"cubic_cell_side_angstrom": 10.804, "positions_angstrom": {"Al": [[10.143, 2.942, 8.039], [10.624, 5.048, 10.309], [10.626, 0.14, 8.95], [7.427, 1.346, 7.952], [6.026, 8.324, 9.578], [2.336, 1.097, 9.072], [8.031, 3.915, 9.816], [4.843, 6.16, 8.192], [5.762, 5.394, 0.231], [2.843, 5.57, 3.546]], "Hf": [[8.67, 4.93, 2.23], [4.619, 0.182, 0.833], [8.507, 9.452, 7.91], [2.749, 4.378, 0.957], [0.434, 6.858, 2.39], [2.659, 8.481, 8.482], [9.546, 1.171, 5.807], [7.559, 1.765, 2.482], [1.679, 0.538, 6.077], [5.687, 5.073, 3.511], [9.509, 9.842, 2.511], [7.081, 4.106, 6.838], [6.965, 10.283, 4.842], [10.512, 2.049, 0.726], [3.99, 10.683, 3.923], [8.757, 7.087, 4.637], [7.614, 10.575, 0.002], [4.784, 10.675, 7.824], [1.524, 10.12, 1.027], [1.784, 2.165, 3.277], [6.739, 8.135, 2.306], [3.78, 7.798, 1.056], [8.85, 6.492, 7.722], [0.507, 5.044, 5.258], [9.663, 7.912, 10.487]], "N": [[7.662, 5.085, 8.477], [0.23, 1.355, 7.583], [4.05, 0.871, 9.831], [7.895, 0.111, 6.546], [2.633, 10.538, 7.785], [3.195, 1.584, 5.027], [1.391, 2.961, 1.426], [0.978, 0.668, 10.298], [5.551, 9.079, 0.483], [8.286, 8.846, 1.073], [0.16, 8.703, 1.263], [4.625, 8.659, 8.356], [8.586, 2.668, 6.997], [8.003, 8.939, 3.738], [2.401, 6.332, 1.789], [7.373, 6.346, 3.208], [9.995, 5.536, 3.714], [6.342, 1.099, 0.941], [4.478, 4.136, 10.715], [7.863, 8.001, 9.212], [10.387, 9.115, 8.833], [9.833, 3.392, 9.895], [8.979, 0.638, 1.228], [10.001, 6.024, 0.942], [5.568, 1.847, 7.297], [2.43, 9.723, 4.826]], "O": [[2.546, 8.643, 10.51], [8.164, 5.493, 5.914], [1.705, 4.154, 3.858], [5.631, 4.042, 5.256], [8.845, 0.511, 9.15], [6.956, 3.66, 2.859], [10.709, 10.157, 5.843], [3.959, 4.315, 2.747], [10.436, 8.248, 3.773], [2.888, 2.687, 8.299], [8.3, 8.087, 6.434], [0.593, 0.482, 2.401], [1.569, 6.607, 4.326], [3.098, 6.355, 8.582], [10.269, 6.337, 9.149], [5.351, 6.469, 1.618], [4.94, 4.382, 7.898], [5.118, 9.982, 5.884], [2.5, 7.756, 6.563], [9.283, 3.022, 2.092], [5.463, 6.747, 6.653], [3.378, 1.061, 2.307], [4.236, 6.448, 4.234], [7.395, 4.772, 0.431], [8.63, 0.722, 3.977], [5.305, 8.934, 3.696], [6.61, 10.455, 8.858], [5.476, 6.613, 9.8], [0.435, 1.908, 4.828], [7.04, 2.511, 9.379], [10.506, 6.758, 6.169], [0.267, 4.31, 7.301], [3.272, 9.453, 2.047], [1.536, 4.767, 10.114], [5.999, 0.821, 3.716], [2.671, 4.56, 6.198]], "Zr": [[4.988, 2.715, 9.37], [2.177, 4.619, 8.144], [4.333, 7.956, 5.622], [0.913, 8.426, 5.389], [4.162, 3.015, 6.188]]}}, "run_times": ["melt and quench on the learned potential PET-MAD-S 1.6 (with VASP's single points, to correct its pressure), 6 runs (99 to 104 atoms): 2,869 to 5,168 s each on 4 vCPUs (Intel Xeon).", "r²SCAN+rVV10 relaxation in VASP, 6 runs (99 to 104 atoms): 240 to 1,035 s each on 16 vCPUs (AMD EPYC, Intel Xeon).", "r²SCAN response to a field in VASP, 4 runs (99 to 102 atoms): 1,074 to 2,047 s each on 16 vCPUs (AMD EPYC, Intel Xeon).", "r²SCAN+rVV10 force constants in VASP, 4 runs (99 to 102 atoms): 577 to 758 s each on 16 vCPUs (AMD EPYC, Intel Xeon).", "r²SCAN+rVV10 elastic constants in VASP, 6 runs (99 to 104 atoms): 926 to 1,585 s each on 16 vCPUs (AMD EPYC, Intel Xeon).", "HSE06 levels in VASP, 4 runs (99 to 102 atoms): 125 to 273 s each on 16 vCPUs (AMD EPYC, Intel Xeon).", "r²SCAN optical spectrum in VASP, 4 runs (99 to 102 atoms): 616 to 811 s each on 16 vCPUs (AMD EPYC, Intel Xeon)."]}